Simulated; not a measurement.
{"formula": "Ba2N2I", "space_group": "C2/c", "property": "orbital make-up of the electronic states", "method": {"name": "r²SCAN+rVV10, with Löwdin's projections of the states", "program": "our DFT code", "known_error": "In our tests on 61 crystals, our DFT code and VASP agreed within 0.05 eV on a centre and 1 point on a share nine times in ten, but another choice of orbitals often changes a share by 10 to 60% of itself, and typically moves a centre by 0.1 eV, or by 0.3 for an early metal's d and 0.7 for a metal's p."}, "notes": ["Our DFT code projects the states on free atoms' orbitals, made orthogonal by Löwdin's method, and our own script averages over energy, so counts and shares are approximate.", "A shell's centre is the mean energy of the middle 80% of its filled states, over all its element's atoms, and its marks are the means around their 10% and 90% points. Its count includes its share of the bonds, so a formally empty shell has one too.", "What a shell has below the lowest energy that is counted, as in the 2s bands of N, O and F, is left out, so its count can be short.", "Energies are from the Fermi level, and states are counted down to −12 eV, or −17 for Ba 5p. A shell may have gaps between its marks, so its centre is a mean and needn't be a level. Weight in a distant band can pull a mark far out, and the centre too.", "Densities of states are of both spins, and are converged to about 5%, except beside narrow peaks and in dips. Those at the Fermi level are averaged over about 0.1 eV, so beside a steep edge they take in its tail.", "The rest of the states lies in shells that aren't named, such as most elements' outer s, or in no orbital, as between the atoms. Most metals' empty p shells aren't projected on, so their neighbours' counts and shares take in part of that weight.", "The empty d shell of Ba is projected on for the shares, and not for the counts.", "The d shell of Ba is wide enough to take in part of the neighbours' states, so its weight at the Fermi level can be too high.", "These states are calculated without spin–orbit coupling, which would split Ba 5p and I 5p."], "caution": "The crystal's structure or ground state is in some doubt; see the notes after the results.", "structure": {"cell": {"a": 16.725, "b": 4.44, "c": 7.322, "beta": 100.47}, "sites": [["Ba", "8f", 0.1561, 0.2087, 0.1568], ["N", "8f", 0.2283, 0.3572, 0.5248], ["I", "4e", 0, 0.7154, 0.25]], "relaxed_in": "r²SCAN+rVV10", "starting_structure": "a calculated one from the Alexandria database"}, "values": {"filled_shells": {"Ba 5p": {"electrons_per_atom": 5.9, "centre_eV": -13.65, "lower_mark_eV": -14.4, "upper_mark_eV": -12.2}, "N 2p": {"electrons_per_atom": 3.8, "centre_eV": -4.57, "lower_mark_eV": -7.0, "upper_mark_eV": -0.4}, "I 5p": {"electrons_per_atom": 5.6, "centre_eV": -4.24, "lower_mark_eV": -5.0, "upper_mark_eV": -3.5}}, "states_at_the_fermi_level_per_eV_per_atom": 0.34, "mean_states_per_eV_per_atom_in_ranges_from_the_fermi_level": {"−1.5 to 0 eV": 0.4, "−0.3 to 0 eV": 0.56, "0 to 0.3 eV": 0.16, "0 to 1.5 eV": 0.14}, "shares_at_the_fermi_level_percent": {"N 2p": 62, "Ba 5d": 33, "I 5p": 1, "the rest": 4}, "states_at_the_fermi_level_per_eV_per_atom_of_its_element": {"Ba 5d": 0.27, "N 2p": 0.52, "I 5p": 0.015}}, "ground_state": {"method": "r²SCAN+rVV10", "program": "our DFT code", "energy_above_hull_meV_per_atom": 0, "magnetic_order": "antiferromagnetic"}, "notes_on_the_results": {"notes": ["Within 1.5 eV of the Fermi level the density of states, per eV and atom and averaged over about 0.1 eV, is highest (0.72) at −0.65 eV. It stays above half of that from −0.88 to −0.03 eV. Unaveraged, it is under 0.002, as in a gap or a very light band, from about +0.98 to +1.38 eV.", "The remaining notes are on the crystal's structure and ground state.", "Only some starts reach its moments, and DFT often gives such a metal moments that the real one lacks, so this one's may not be real.", "In its magnetic order, a distortion strains the crystal by up to 0.3%, which is averaged out in the structure that is given."]}, "run_times": {"this_property": ["Our DFT code, r²SCAN+rVV10 single point with density of states, 2 runs (20 atoms, 5×5×5 k-mesh, 648-point k-mesh for the density of states, spin-polarised): 2.3 to 3.3 min each on 16 vCPUs (AMD EPYC).", "Of these, the runs added for the analysis of the shells (methods run: r²SCAN+rVV10) used 37 vCPU-minutes.", "Of these, the runs added for the analysis of the Fermi level (methods run: r²SCAN+rVV10) used 53 vCPU-minutes.", "A calculation may also rest on runs that weren't added for it."]}}